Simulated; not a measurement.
{"formula": "GdTbO2S", "space_group": "P3m1", "property": "refractive index and optical absorption", "method": {"name": "r²SCAN by independent particles, moved to HSE06's gap, without excitons, local fields, phonons or spin–orbit coupling", "program": "our DFT code", "known_error": "We have no test on magnets or with 4f electrons held in the core, and in our tests on 54 other crystals with direct gaps over 1.2 eV, it missed the refractive index measured below the gap by 3% on average."}, "notes": ["In a magnet one shift for all transitions is crude, and those within an ion's own shell, which colour many such crystals, are missing. The 4f electrons of Tb are held in the core, so every transition from or to them is missing, and the real crystal can absorb light below these onsets. r²SCAN misplaces the f levels of Gd, so the transitions from or to them are unreliable.", "Spin–orbit coupling, which is left out, may lower the onsets.", "The remaining notes are on the crystal's structure and ground state.", "Tb is calculated as trivalent, with its 4f electrons held in the core, so their moment and levels are left out. Its PAW file is pslibrary's, regenerated with an added f projector that was set by agreement with VASP.", "Tb's filled 4f level can really lie above the anions' bands, and narrow the gap greatly.", "The gap in r²SCAN is usually too narrow, unless a real 4f level lies inside it.", "r²SCAN can choose the wrong magnetic order, or give one to a crystal that really has none."], "values": {"refractive_index_at_long_wavelengths": 2.18, "electronic_permittivity": 4.75, "refractive_index_at_589_nm": 2.24, "birefringence_at_long_wavelengths": 0.004, "birefringence_at_589_nm": 0.003, "abbe_number": 29, "onset_of_direct_absorption_at_1_per_μm_eV": 4.6, "onset_above_band_gap_eV": 0.52, "onset_of_direct_absorption_at_10_per_μm_eV": 5.13, "direct_absorption_at_589_nm_per_μm": 0, "efficiency_of_an_ideal_solar_cell_0.5_μm_thick_by_direct_absorption_percent": 0.0}, "structure": {"cell": {"a": 3.833, "c": 6.643}, "sites": [["Gd", "1a", 0, 0, 0], ["Tb", "1b", "1/3", "2/3", 0.4356], ["O", "1a", 0, 0, 0.349], ["O", "1b", "1/3", "2/3", 0.0914], ["S", "1c", "2/3", "1/3", 0.7165]], "relaxed_in": "r²SCAN", "starting_structure": "a calculated one from the Open Quantum Materials Database"}, "ground_state": {"method": "r²SCAN", "program": "our DFT code", "energy_above_hull_meV_per_atom": 1, "magnetic_order_without_the_4f_moments_of_Tb": "antiferromagnetic"}, "notes_on_the_results": {"notes": ["Every transition is moved up by 0.79 eV, which makes the least direct gap 4.26 eV, as in HSE06. The band gap in HSE06 is 4.08 eV, and without phonons nothing is absorbed between the two.", "The transition across r²SCAN's least direct gap is forbidden or nearly so: its Kane energy 2|p|²/m is under 0.01 eV. The first transition at that point whose mean Kane energy is 1 eV or more lies 1.76 eV higher.", "Direct absorption that is under 1 per μm, but can still matter in a thick piece, begins at the least direct gap of 4.26 eV.", "Some polarisation reaches 1 per μm at 4.55 eV, and at 4.68 eV all of them do, a spread of 0.13 eV. By axis, it is first reached at 4.66 eV across c and 4.55 eV along c.", "Up to 11 eV, the mean ε₂, smoothed by 0.1 eV, has a peak of 9.7 at 8.5 eV.", "The onsets share the error of HSE06's gap. In our tests on crystals other than halides to which it gave 4 to 6 eV, HSE06 missed 14 measured band gaps by 0.4 eV on average, nearly always too narrow, and 28 edges of absorption by as much, either way."]}, "run_times": {"this_property": ["Our DFT code, HSE06 single point with band energies (20 atoms, 18 k-points, bands at 6 k-points, spin-polarised): 10 min on 16 vCPUs (Intel Xeon).", "Our DFT code, r²SCAN single point with independent-particle optics (20 atoms, 144 k-points, 231 bands, k·p interpolation between the k-points, spin-polarised): 5.5 min on 16 vCPUs (Intel Xeon).", "Our DFT code, r²SCAN single point with independent-particle optics (20 atoms, 144 k-points, 1 k-point for the optics, 102 empty bands, spin-polarised): 2.0 min on 16 vCPUs (Intel Xeon).", "Together these used 4.8 vCPU-hours."]}}